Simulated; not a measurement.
{"formula": "K3AlAs2", "space_group": "P-1", "property": "orbital make-up of the electronic states", "method": {"name": "r²SCAN+rVV10, with Löwdin's projections of the states", "program": "our DFT code", "known_error": "In our tests on 61 crystals, our DFT code and VASP agreed within 0.05 eV on a centre and 1 point on a share nine times in ten, but another choice of orbitals often changes a share by 10 to 60% of itself, and typically moves a centre by 0.1 eV, or by 0.3 for an early metal's d and 0.7 for a metal's p."}, "notes": ["Our DFT code projects the states on free atoms' orbitals, made orthogonal by Löwdin's method, and our own script averages over energy, so counts and shares are approximate.", "A shell's centre is the mean energy of the middle 80% of its filled states, over all its element's atoms, and its marks are the means around their 10% and 90% points. Its count includes its share of the bonds, so a formally empty shell has one too.", "Energies are from the valence-band top, and states are counted down to −17 eV. A shell may have gaps between its marks, so its centre is a mean and needn't be a level. Weight in a distant band can pull a mark far out, and the centre too.", "The shares of the highest filled and the lowest empty state are means over any states that are degenerate with them. Those within 0.3 eV can differ, since a flatter band nearby can outweigh that state."], "caution": "Some of these results are doubtful; see the notes after them.", "structure": {"cell": {"a": 8.983, "b": 12.05, "c": 15.443, "alpha": 96.96, "beta": 106.77, "gamma": 108}, "sites": [["K", "2i", 0.0122, 0.2611, 0.317], ["K", "2i", 0.0182, 0.101, 0.6941], ["K", "2i", 0.0698, 0.3923, 0.5897], ["K", "2i", 0.1531, 0.5812, 0.9757], ["K", "2i", 0.1701, 0.0747, 0.1562], ["K", "2i", 0.2157, 0.5809, 0.257], ["K", "2i", 0.3061, 0.8743, 0.9796], ["K", "2i", 0.3323, 0.7443, 0.6179], ["K", "2i", 0.3847, 0.3994, 0.8519], ["K", "2i", 0.3994, 0.8793, 0.4155], ["K", "2i", 0.4198, 0.0698, 0.7543], ["K", "2i", 0.4643, 0.4178, 0.3086], ["Al", "2i", 0.0867, 0.2318, 0.9468], ["Al", "2i", 0.1683, 0.1109, 0.5098], ["Al", "2i", 0.4173, 0.3559, 0.5088], ["Al", "2i", 0.4287, 0.2815, 0.0771], ["As", "2i", 0.1337, 0.9061, 0.54], ["As", "2i", 0.172, 0.7942, 0.1586], ["As", "2i", 0.2269, 0.373, 0.0948], ["As", "2i", 0.2775, 0.1284, 0.9315], ["As", "2i", 0.2852, 0.5112, 0.4614], ["As", "2i", 0.3023, 0.6635, 0.8147], ["As", "2i", 0.3071, 0.1582, 0.3916], ["As", "2i", 0.3661, 0.2797, 0.646]], "relaxed_in": "r²SCAN+rVV10", "starting_structure": "a measured one from the Crystallography Open Database"}, "values": {"filled_shells": {"K 3p": {"electrons_per_atom": 6.0, "centre_eV": -14.8, "lower_mark_eV": -15.2, "upper_mark_eV": -14.4}, "Al 3p": {"electrons_per_atom": 1.9, "centre_eV": null, "lower_mark_eV": null, "upper_mark_eV": -1.2}, "As 4s": {"electrons_per_atom": 1.6, "centre_eV": -9.73, "lower_mark_eV": -10.9, "upper_mark_eV": -6.1}, "As 4p": {"electrons_per_atom": 4.4, "centre_eV": -1.53, "lower_mark_eV": -3.9, "upper_mark_eV": -0.3}}, "shares_within_0.3_eV_of_the_valence_band_top_percent": {"As 4p": 92, "Al 3p": 1, "the rest": 7}, "shares_within_0.3_eV_of_the_conduction_band_bottom_percent": {"As 4s": 18, "As 4p": 15, "Al 3p": 3, "the rest": 65}, "shares_of_the_highest_filled_state_percent": {"As 4p": 93, "the rest": 6}, "shares_of_the_lowest_empty_state_percent": {"As 4s": 22, "As 4p": 6, "Al 3p": 1, "the rest": 71}}, "ground_state": {"method": "r²SCAN+rVV10", "program": "our DFT code", "energy_above_hull_meV_per_atom": 0, "magnetic_order": "none"}, "notes_on_the_results": {"notes": ["Part of Al 3p lies far down, among the s bands, which pull its lower mark down to −10.3 eV, and can pull its centre too, which comes out at −4.33 eV, so neither is given as a value.", "The highest energy at which K 3p holds most of the states is −14.26 eV, and the next band begins 2.85 eV above that.", "The rest of the states lies in shells that aren't named, such as most elements' outer s, or in no orbital, as between the atoms. At the conduction-band bottom it is so large that the named shells are a poor description. Most metals' empty p shells aren't projected on, so their neighbours' counts and shares take in part of that weight.", "The remaining notes are on the crystal's structure and ground state.", "At its size, the gap in r²SCAN+rVV10 is typically 20 to 40% too narrow, by our tests, and can be under half the real one."]}, "run_times": {"this_property": ["Our DFT code, r²SCAN+rVV10 single point with density of states (48 atoms, 36 k-points, 140-point k-mesh for the density of states): 7.2 min on 16 vCPUs (AMD EPYC)."]}}